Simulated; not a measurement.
{"series": "Mo adatoms on Au(111), under strain", "what_changes": "the biaxial strain", "about": "These values are gathered from the members' own records, and the series may have further members that aren't given here. A pair of members is compared in the methods that have both. The methods disagree on it if two put it in opposite orders, each by more than any stated margin, and it's otherwise too close to tell if one is within that margin. Signs are counted likewise. A percentage is null where the mean size is within the margin. Agreement between methods doesn't show that they're right.", "quantities": [{"quantity": "barrier for hopping, in the easiest direction, in eV", "methods_and_checks": [{"for": ["3% of biaxial compression", "1.5% of biaxial compression", "1.5% of biaxial tension", "3% of biaxial tension"], "about": "Plane-wave PAW in the DFT code. Sites and paths were searched on a learned potential that was corrected to each member's first method, and were converged in every semilocal one, while any hybrid's values are single points. A barrier for hopping is the highest saddle on the lowest route that was found from the adatom's lowest site to a copy of it, less that site's energy. On flat faces, mostly of metals, r²SCAN+rVV10's barriers have a median error of 26% against 87 measurements, which misses our mark of 20%. No strained, capped, alloyed or partly covered metal was among them."}, {"for": ["no strain"], "about": "Plane-wave PAW in the DFT code. Sites and paths were searched on a learned potential that was corrected to each member's first method, and were converged in every semilocal one, while any hybrid's values are single points. A barrier for hopping is the highest saddle on the lowest route that was found from the adatom's lowest site to a copy of it, less that site's energy. On flat faces, mostly of metals, r²SCAN+rVV10's barriers have a median error of 26% against 87 measurements, which misses our mark of 20%."}], "members": [{"member": "3% of biaxial compression", "note": "Its own record lists a doubt, and the adatom is only metastable on the surface.", "r²SCAN+rVV10": 0.028, "PBEsol": 0.048, "RPBE": 0.023}, {"member": "1.5% of biaxial compression", "note": "Its own record lists a doubt, and the adatom is only metastable on the surface.", "r²SCAN+rVV10": 0.053, "PBEsol": 0.065, "RPBE": 0.038}, {"member": "no strain", "r²SCAN+rVV10": 0.059, "PBEsol": 0.065, "RPBE": 0.044}, {"member": "1.5% of biaxial tension", "r²SCAN+rVV10": 0.061, "PBEsol": 0.067, "RPBE": 0.05}, {"member": "3% of biaxial tension", "note": "Its own record lists a doubt, and the adatom is only metastable on the surface. A rearranged structure has an adsorption energy of -3.78 eV in r²SCAN+rVV10.", "r²SCAN+rVV10": 0.08, "PBEsol": 0.115, "RPBE": 0.673}], "agreement": {"margin": 0.02, "all methods": {"on_each_member's_sign": {"agree": 5, "disagree": 0}, "on_each_pair's_order": {"agree": 3, "disagree": 0, "too_close_to_tell": 7}}, "PBEsol against r²SCAN+rVV10": {"on_each_member's_sign": {"agree": 5, "disagree": 0}, "on_each_pair's_order": {"agree": 3, "disagree": 0, "too_close_to_tell": 7}, "mean_difference": 0.0158, "mean_absolute_difference_as_percent_of_the_mean_size": 28.1, "mean_absolute_difference_in_changes_between_members_as_percent_of_their_mean_size": 64.3}, "RPBE against r²SCAN+rVV10": {"on_each_member's_sign": {"agree": 5, "disagree": 0}, "on_each_pair's_order": {"agree": 5, "disagree": 0, "too_close_to_tell": 5}, "mean_difference": 0.109, "mean_absolute_difference_as_percent_of_the_mean_size": 227.4, "mean_absolute_difference_in_changes_between_members_as_percent_of_their_mean_size": 1094.6}}}, {"quantity": "adsorption energy, in eV", "methods_and_checks": ["Plane-wave PAW in the DFT code. Sites and paths were searched on a learned potential that was corrected to each member's first method, and were converged in every semilocal one, while any hybrid's values are single points. An adsorption energy is from the clean slab and the free atom, and is negative where the atom binds. Against 26 measured adsorption energies of metal atoms, nearly all on metals, r²SCAN+rVV10's median error is 26% (0.53 eV; always guessing the measured median gives 15%), and it binds too strongly in 21. That misses our mark of 10%."], "members": [{"member": "3% of biaxial compression", "note": "Its own record lists a doubt, and the adatom is only metastable on the surface.", "r²SCAN+rVV10": -2.576, "PBEsol": -2.852, "RPBE": -2.071}, {"member": "1.5% of biaxial compression", "note": "Its own record lists a doubt, and the adatom is only metastable on the surface.", "r²SCAN+rVV10": -2.474, "PBEsol": -2.828, "RPBE": -1.965}, {"member": "no strain", "r²SCAN+rVV10": -2.52, "PBEsol": -2.915, "RPBE": -2.026}, {"member": "1.5% of biaxial tension", "r²SCAN+rVV10": -2.605, "PBEsol": -2.991, "RPBE": -2.111}, {"member": "3% of biaxial tension", "note": "Its own record lists a doubt, and the adatom is only metastable on the surface. A rearranged structure has an adsorption energy of -3.78 eV in r²SCAN+rVV10.", "r²SCAN+rVV10": -2.687, "PBEsol": -3.11, "RPBE": -2.822}], "agreement": {"margin": 0.02, "all methods": {"on_each_member's_sign": {"agree": 5, "disagree": 0}, "on_each_pair's_order": {"agree": 9, "disagree": 1}}, "PBEsol against r²SCAN+rVV10": {"on_each_member's_sign": {"agree": 5, "disagree": 0}, "on_each_pair's_order": {"agree": 9, "disagree": 1}, "mean_difference": -0.367, "mean_absolute_difference_as_percent_of_the_mean_size": 14.3, "mean_absolute_difference_in_changes_between_members_as_percent_of_their_mean_size": 65.6}, "RPBE against r²SCAN+rVV10": {"on_each_member's_sign": {"agree": 5, "disagree": 0}, "on_each_pair's_order": {"agree": 10, "disagree": 0}, "mean_difference": 0.373, "mean_absolute_difference_as_percent_of_the_mean_size": 16.6, "mean_absolute_difference_in_changes_between_members_as_percent_of_their_mean_size": 254.2}}}, {"quantity": "barrier for exchange with a surface atom, in eV", "methods_and_checks": [{"for": ["no strain"], "about": "Plane-wave PAW in the DFT code. Sites and paths were searched on a learned potential that was corrected to each member's first method, and were converged in every semilocal one, while any hybrid's values are single points. In an exchange the adatom takes a surface atom's place, and that atom becomes the adatom. On flat faces, mostly of metals, r²SCAN+rVV10's barriers have a median error of 26% against 87 measurements, which misses our mark of 20%."}, {"for": ["1.5% of biaxial tension", "3% of biaxial tension"], "about": "Plane-wave PAW in the DFT code. Sites and paths were searched on a learned potential that was corrected to each member's first method, and were converged in every semilocal one, while any hybrid's values are single points. In an exchange the adatom takes a surface atom's place, and that atom becomes the adatom. On flat faces, mostly of metals, r²SCAN+rVV10's barriers have a median error of 26% against 87 measurements, which misses our mark of 20%. No strained, capped, alloyed or partly covered metal was among them."}], "members": [{"member": "no strain", "r²SCAN+rVV10": 0.681, "PBEsol": 0.609, "RPBE": 0.32}, {"member": "1.5% of biaxial tension", "r²SCAN+rVV10": 0.568, "PBEsol": 0.487, "RPBE": 0.236}, {"member": "3% of biaxial tension", "note": "Its own record lists a doubt, and the adatom is only metastable on the surface. A rearranged structure has an adsorption energy of -3.78 eV in r²SCAN+rVV10.", "r²SCAN+rVV10": 0.318, "PBEsol": 0.208, "RPBE": 0.028}], "agreement": {"margin": 0.02, "all methods": {"on_each_member's_sign": {"agree": 3, "disagree": 0}, "on_each_pair's_order": {"agree": 3, "disagree": 0}}, "PBEsol against r²SCAN+rVV10": {"on_each_member's_sign": {"agree": 3, "disagree": 0}, "on_each_pair's_order": {"agree": 3, "disagree": 0}, "mean_difference": -0.0877, "mean_absolute_difference_as_percent_of_the_mean_size": 16.8, "mean_absolute_difference_in_changes_between_members_as_percent_of_their_mean_size": 10.5}, "RPBE against r²SCAN+rVV10": {"on_each_member's_sign": {"agree": 3, "disagree": 0}, "on_each_pair's_order": {"agree": 3, "disagree": 0}, "mean_difference": -0.328, "mean_absolute_difference_as_percent_of_the_mean_size": 62.7, "mean_absolute_difference_in_changes_between_members_as_percent_of_their_mean_size": 19.6}}}]}